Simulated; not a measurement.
{"formula": "Ba2RhTeO6", "space_group": "R-3m", "property": "spin–orbit splittings at the band edges", "method": {"name": "r²SCAN with spin–orbit coupling", "program": "dft", "known_error": "In our tests on 11 semiconductors with no atom heavier than tellurium, r²SCAN's split-off energies were typically 5% under the measured ones (in Carrier and Wei, arXiv:cond-mat/0403409), while its gaps are usually too narrow, and its spin splittings have had only one test against measurement (Sakano et al., arXiv:1205.3005)."}, "notes": ["The bands, and so the gap, were made self-consistent with spin–orbit coupling, with no atom moved.", "The crystal has an inversion, which with time reversal keeps every level twofold, so no band's spins are split.", "Coordinates of k are in the reciprocal axes of the conventional cell."], "caution": "The crystal's structure or ground state is in some doubt; see the notes after the results.", "structure": {"cell": {"a": 5.84, "c": 30.12}, "sites": [["Ba", "6c", 0, 0, 0.1207], ["Ba", "6c", 0, 0, 0.2915], ["Rh", "6c", 0, 0, 0.411], ["Te", "3a", 0, 0, 0], ["Te", "3b", 0, 0, 0.5], ["O", "18h", 0.152, 0.848, 0.4604], ["O", "18h", 0.1667, 0.8333, 0.0398]], "relaxed_in": "r²SCAN", "starting_structure": "a calculated one from the Alexandria database"}, "values": {"r²SCAN_gap_without_the_coupling_eV": 0.84, "r²SCAN_gap_with_the_coupling_eV": 0.84, "valence_top_at": "zone-boundary point k = (0, 0, 1.5)", "conduction_bottom_at": "zone-boundary point k = (0, 0.5, 1)", "valence_spin_splitting_meV": 0, "valence_spin_splitting_coefficient_α_eV_Å": 0, "conduction_spin_splitting_meV": 0, "conduction_spin_splitting_coefficient_α_eV_Å": 0}, "ground_state": {"method": "r²SCAN", "program": "dft", "energy_above_hull_meV_per_atom": 87, "magnetic_order": "none"}, "notes_on_the_results": {"notes": ["Without the coupling, neither edge is a threefold level that lies clear of the other bands, so no split-off energy is given.", "The remaining notes are on the crystal's structure and ground state.", "In our tests on compounds of Rh, Ir, Pd, Pt or Au with oxygen or a halogen, so narrow a gap in r²SCAN was typically 45 to 65% narrower than HSE06's, which may itself be too wide."]}, "run_times": {"this_property": ["r²SCAN+SOC single point with band energies (20 atoms, 50 k-points, with a search for the band edges over many further k-points): 18 s on 16 vCPUs (AMD EPYC)."]}}